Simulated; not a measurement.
{"material": "VNi₂Ga on InGaP₂(001)", "family": "metallic compounds on III–V and II–VI semiconductors", "design": {"semiconductor": "InGaP2", "face": "(001)", "contact": "VNi2Ga"}, "name": "VNi₂Ga on InGaP₂(001)", "semiconductor": "InGaP2", "semiconductor_face": "(001)", "contact": "VNi2Ga", "contact_structure": "relaxed from COD 1522462", "contact_space_group": "Fm-3m", "spin": "none, so any magnetic order is left out", "terminating_element": null, "segregated_element": null, "method": "Periodic cells of alternating semiconductor and contact, each with two interfaces and its own orientation of the contact, which takes the strain. The learned potential PET-MAD chose each cell's endings and arrangement. Our DFT code then relaxed all but the semiconductor's middle in r²SCAN (PAW, 480 eV). A barrier joins r²SCAN's Fermi level to the bulk's HSE06 band edges through the electrostatic potential in that middle, with spin–orbit coupling in the valence edge. It and the interface energy are means of the cell's two interfaces. The interface energy is against the bulk semiconductor and the strained contact, whose strain energy is the learned potential's, at the chemical potentials given, which are in the middle of any range that is left free, and against the pure element for any added atoms. That with no reservoir has each cell at the potentials that favour it least, of those that the two crystals allow with the difference between the two mixed elements held as given. A relaxation has settled once its forces are under 0.12 eV/Å and the next step promises under 0.03 eV, or once they are under 0.35 eV/Å and two steps have gained under 0.03 eV.", "check_against_measurements": {"summary": "This method failed its comparison with measurements on such contacts. Against 47 published barriers of cleanly laid contacts on III–V crystals, nearly all pure metals and two on an antimony-covered face, it was 0.30 eV off (root mean square), and 0.19 eV too low on average. The difference between two contacts on one crystal was 0.22 eV off, which is worse than the 0.17 eV of predicting none, though the difference between two semiconductors under one metal did beat that. These compounds, the ordered alloys and interface energies are unchecked. So these values are this method's, and aren't known to be a real contact's.", "properties": {}}, "notes": ["every interface is clean and at 0 K; the search lets the outer 3 to 4 Å of each crystal mix, which for a reactive metal can take up most or all of the contact, as that may be only 11 Å thick", "the search is short and can miss the lowest arrangement, and the barriers have no image lowering or band bending", "the k-mesh is shifted to leave out the zone's centre, so states at a band's very edge aren't sampled; a negative barrier means that the Fermi level lies in the band, and its size is rough", "VASP supplied the band edges' small steps from the k-mesh to the true extrema, and the spin–orbit shift", "the two mixed elements' chemical potentials differ as the energies of formation of InP and GaP do, or as nearly as the contact allows", "InGaP₂ is an ordered crystal, which stands for the alloy with equal parts"], "caution": "Some of these results are doubtful; see the notes after them.", "electron_barrier_eV": 0.54, "hole_barrier_eV": 1.2, "hse06_band_gap_eV": 1.73, "interface_energy_J_per_m2": -0.0, "interface_energy_with_no_reservoir_J_per_m2": 0.49, "values_are": "means over the cells", "cells_without_a_result": 0, "barrier_standard_error_eV": 0.14, "barrier_standard_error_is": "from the 0.14 eV by which such a contact's cells usually scatter", "chemical_potentials_against_the_elements_eV": {"In": -0.35, "Ga": -0.64, "P": -0.35, "V": -0.29, "Ni": -0.14}, "cells": [{"contact_face": "(100)", "contact_strains_percent": [-1.4, -1.4], "area_angstrom2": 64.1, "formula": "Ga32In16Ni40P36V16", "electron_barrier_eV": 0.54, "hole_barrier_eV": 1.2, "interface_energy_J_per_m2": -0.0, "rough_electron_barriers_at_the_semiconductors_upper_and_lower_faces_from_the_field_in_its_middle_eV": [0.61, 0.47], "k_mesh": [4, 4, 1], "largest_force_eV_per_angstrom": 0.095, "relaxation_settled": true, "thickest_mixed_layer_angstrom": 0.0, "contact_atoms": 72, "contact_atoms_over_3.6_angstrom_from_the_semiconductors": 48, "structure_from_the_learned_potential": {"lattice_angstrom": [[8.004, 0.0, 0.0], [0.0, 8.004, 0.0], [2.012, 1.989, 36.975]], "species": ["Ni", "Ni", "Ni", "Ni", "Ni", "Ni", "Ni", "Ni", "V", "V", "V", "V", "Ga", "Ga", "Ga", "Ga", "Ni", "Ni", "Ni", "Ni", "Ni", "Ni", "Ni", "Ni", "P", "P", "P", "P", "In", "In", "In", "In", "P", "P", "P", "P", "Ga", "Ga", "Ga", "Ga", "P", "P", "P", "P", "In", "In", "In", "In", "P", "P", "P", "P", "Ga", "Ga", "Ga", "Ga", "P", "P", "P", "P", "In", "In", "In", "In", "P", "P", "P", "P", "Ga", "Ga", "Ga", "Ga", "P", "P", "P", "P", "In", "In", "In", "In", "P", "P", "P", "P", "Ga", "Ga", "Ga", "Ga", "P", "P", "P", "P", "Ni", "Ni", "Ni", "Ni", "Ni", "Ni", "Ni", "Ni", "Ga", "Ga", "Ga", "Ga", "V", "V", "V", "V", "Ni", "Ni", "Ni", "Ni", "Ni", "Ni", "Ni", "Ni", "V", "V", "V", "V", "Ga", "Ga", "Ga", "Ga", "Ni", "Ni", "Ni", "Ni", "Ni", "Ni", "Ni", "Ni", "V", "V", "V", "V", "Ga", "Ga", "Ga", "Ga"], "cartesian_positions_angstrom": [[6.002, 6.004, -15.544], [2.0, 2.002, -15.543], [1.996, 6.004, -15.54], [5.998, 2.002, -15.539], [3.995, 0.0, -15.532], [3.995, 3.998, -15.53], [7.997, 4.001, -15.531], [7.997, 7.999, -15.529], [1.992, 4.001, -14.1], [5.994, 4.003, -14.1], [5.993, -0.002, -14.1], [1.992, 0.0, -14.1], [-0.002, 2.0, -14.065], [3.999, 6.002, -14.065], [3.997, 2.0, -14.061], [-0.004, 6.001, -14.061], [7.987, 8.004, -12.654], [7.987, 3.999, -12.654], [3.985, 4.002, -12.654], [3.985, 8.002, -12.653], [6.007, 2.003, -12.586], [2.006, 6.005, -12.583], [2.002, 2.003, -12.581], [6.004, 6.005, -12.58], [1.982, 4.005, -11.594], [5.984, 4.004, -11.594], [1.982, 0.002, -11.594], [5.984, 0.004, -11.594], [6.008, 6.009, -9.874], [6.008, 2.007, -9.874], [2.006, 6.009, -9.874], [2.006, 2.007, -9.873], [4.006, 2.006, -8.332], [4.006, 6.008, -8.332], [0.003, 6.008, -8.332], [0.004, 2.006, -8.332], [0.003, 0.006, -7.021], [0.003, 4.008, -7.021], [4.004, 8.01, -7.021], [4.004, 4.008, -7.021], [6.006, 0.0, -5.727], [6.006, 4.002, -5.727], [2.004, 8.004, -5.727], [2.004, 4.002, -5.727], [6.003, 6.003, -4.164], [6.003, 2.001, -4.164], [2.001, 6.003, -4.164], [2.001, 2.001, -4.164], [8.004, 6.003, -2.616], [0.0, 2.001, -2.616], [4.002, 6.003, -2.616], [4.002, 2.001, -2.616], [0.0, 0.0, -1.308], [0.0, 4.002, -1.308], [4.002, 8.004, -1.308], [4.002, 4.002, -1.308], [6.003, 0.0, 0.0], [6.003, 4.002, 0.0], [2.001, 8.004, 0.0], [2.001, 4.002, 0.0], [6.003, 6.003, 1.549], [6.003, 2.001, 1.549], [2.001, 6.003, 1.549], [2.001, 2.001, 1.549], [8.004, 6.003, 3.098], [0.0, 2.001, 3.098], [4.002, 6.003, 3.098], [4.002, 2.001, 3.098], [0.0, 0.0, 4.406], [0.0, 4.002, 4.406], [4.002, 8.004, 4.406], [4.002, 4.002, 4.406], [6.004, -0.005, 5.717], [6.004, 3.996, 5.717], [2.002, 7.998, 5.717], [2.002, 3.997, 5.717], [6.001, 5.998, 7.259], [6.001, 1.997, 7.259], [1.998, 1.996, 7.259], [1.998, 5.998, 7.259], [-0.002, 1.987, 8.812], [4.0, 5.989, 8.812], [8.002, 5.99, 8.812], [3.999, 1.987, 8.812], [4.0, 3.988, 10.098], [-0.002, 3.988, 10.098], [4.0, 7.99, 10.098], [8.002, 7.99, 10.099], [6.001, 3.979, 11.575], [1.998, 3.98, 11.575], [6.001, 7.983, 11.576], [1.998, 7.982, 11.576], [4.0, 3.986, 12.607], [4.0, 7.991, 12.607], [8.002, 3.99, 12.608], [8.002, 7.988, 12.612], [6.008, 5.984, 12.661], [2.008, 1.982, 12.662], [2.004, 5.984, 12.663], [6.007, 1.982, 12.663], [4.005, 5.987, 14.068], [0.004, 1.986, 14.068], [4.005, 1.985, 14.072], [8.005, 5.985, 14.072], [6.002, 3.987, 14.1], [2.001, 3.986, 14.1], [2.002, 7.989, 14.1], [6.001, 7.988, 14.1], [0.004, 7.992, 15.533], [2.005, 5.988, 15.534], [6.009, 1.986, 15.534], [2.003, 1.985, 15.537], [0.004, 3.986, 15.539], [6.002, 5.987, 15.538], [4.006, 7.988, 15.54], [4.006, 3.99, 15.54], [4.002, 5.989, 17.032], [4.004, 1.987, 17.03], [0.001, 5.991, 17.03], [0.001, 1.986, 17.031], [2.003, 7.988, 17.009], [2.005, 3.987, 17.008], [6.008, 7.99, 17.008], [6.007, 3.986, 17.01], [4.007, 7.992, 18.488], [4.005, 3.988, 18.489], [0.004, 7.99, 18.492], [0.006, 3.989, 18.488], [6.008, 5.991, 18.487], [6.007, 1.987, 18.49], [2.004, 5.989, 18.489], [2.006, 1.989, 18.487], [2.003, 3.989, 19.948], [2.004, 7.992, 19.946], [6.006, 3.99, 19.946], [6.004, 7.991, 19.948], [0.003, 5.988, 19.969], [0.004, 1.989, 19.968], [4.006, 5.99, 19.967], [4.005, 1.987, 19.968]]}, "structure_relaxed_in_r2scan": {"lattice_angstrom": [[8.004, 0.0, 0.0], [0.0, 8.004, 0.0], [2.012, 1.987, 36.974]], "species": ["Ni", "Ni", "Ni", "Ni", "Ni", "Ni", "Ni", "Ni", "V", "V", "V", "V", "Ga", "Ga", "Ga", "Ga", "Ni", "Ni", "Ni", "Ni", "Ni", "Ni", "Ni", "Ni", "P", "P", "P", "P", "In", "In", "In", "In", "P", "P", "P", "P", "Ga", "Ga", "Ga", "Ga", "P", "P", "P", "P", "In", "In", "In", "In", "P", "P", "P", "P", "Ga", "Ga", "Ga", "Ga", "P", "P", "P", "P", "In", "In", "In", "In", "P", "P", "P", "P", "Ga", "Ga", "Ga", "Ga", "P", "P", "P", "P", "In", "In", "In", "In", "P", "P", "P", "P", "Ga", "Ga", "Ga", "Ga", "P", "P", "P", "P", "Ni", "Ni", "Ni", "Ni", "Ni", "Ni", "Ni", "Ni", "Ga", "Ga", "Ga", "Ga", "V", "V", "V", "V", "Ni", "Ni", "Ni", "Ni", "Ni", "Ni", "Ni", "Ni", "V", "V", "V", "V", "Ga", "Ga", "Ga", "Ga", "Ni", "Ni", "Ni", "Ni", "Ni", "Ni", "Ni", "Ni", "V", "V", "V", "V", "Ga", "Ga", "Ga", "Ga"], "cartesian_positions_angstrom": [[5.998, 6.004, -15.536], [1.996, 2.002, -15.534], [1.995, 6.004, -15.532], [5.997, 2.002, -15.531], [3.991, -0.0, -15.491], [3.991, 4.001, -15.491], [7.993, 4.001, -15.491], [7.993, 8.002, -15.491], [1.992, 4.002, -14.114], [5.994, 4.003, -14.114], [5.994, -0.001, -14.114], [1.992, 0.001, -14.114], [-0.005, 2.001, -14.051], [3.997, 6.003, -14.051], [3.996, 2.001, -14.049], [-0.007, 6.003, -14.05], [7.993, 8.004, -12.707], [7.993, 4.002, -12.707], [3.991, 4.003, -12.707], [3.991, 8.004, -12.707], [6.001, 2.002, -12.565], [1.999, 6.004, -12.564], [1.998, 2.002, -12.561], [6.0, 6.004, -12.56], [1.987, 4.003, -11.592], [5.989, 4.002, -11.592], [1.987, 0.0, -11.592], [5.989, 0.001, -11.592], [6.007, 6.005, -9.892], [6.007, 2.002, -9.892], [2.005, 6.004, -9.892], [2.005, 2.002, -9.892], [4.005, 2.002, -8.345], [4.005, 6.004, -8.345], [0.003, 6.004, -8.345], [0.003, 2.002, -8.345], [0.001, 0.001, -7.031], [0.001, 4.003, -7.031], [4.003, 8.005, -7.031], [4.003, 4.003, -7.031], [6.004, 0.0, -5.718], [6.004, 4.002, -5.718], [2.002, 8.004, -5.718], [2.002, 4.002, -5.718], [6.003, 6.003, -4.164], [6.003, 2.001, -4.164], [2.001, 6.003, -4.164], [2.001, 2.001, -4.164], [8.004, 6.003, -2.616], [0.0, 2.001, -2.616], [4.002, 6.003, -2.616], [4.002, 2.001, -2.616], [0.0, 0.0, -1.308], [0.0, 4.002, -1.308], [4.002, 8.004, -1.308], [4.002, 4.002, -1.308], [6.003, 0.0, 0.0], [6.003, 4.002, 0.0], [2.001, 8.004, 0.0], [2.001, 4.002, 0.0], [6.003, 6.003, 1.549], [6.003, 2.001, 1.549], [2.001, 6.003, 1.549], [2.001, 2.001, 1.549], [8.004, 6.003, 3.098], [0.0, 2.001, 3.098], [4.002, 6.003, 3.098], [4.002, 2.001, 3.098], [0.0, 0.0, 4.406], [0.0, 4.002, 4.406], [4.002, 8.004, 4.406], [4.002, 4.002, 4.406], [6.003, -0.004, 5.718], [6.003, 3.998, 5.718], [2.001, 8.0, 5.718], [2.001, 3.998, 5.718], [6.003, 5.998, 7.274], [6.003, 1.996, 7.274], [2.001, 1.996, 7.274], [2.001, 5.998, 7.274], [0.0, 1.992, 8.83], [4.002, 5.994, 8.83], [8.004, 5.994, 8.83], [4.002, 1.992, 8.83], [4.003, 3.993, 10.118], [0.001, 3.993, 10.117], [4.003, 7.995, 10.117], [8.005, 7.995, 10.118], [6.005, 3.988, 11.571], [2.003, 3.988, 11.571], [6.005, 7.99, 11.571], [2.002, 7.99, 11.571], [4.004, 3.988, 12.576], [4.004, 7.992, 12.574], [8.006, 3.99, 12.576], [8.006, 7.99, 12.579], [6.004, 5.99, 12.704], [2.003, 1.988, 12.704], [2.001, 5.99, 12.705], [6.004, 1.988, 12.705], [4.004, 5.99, 14.051], [0.002, 1.988, 14.05], [4.004, 1.987, 14.053], [8.005, 5.989, 14.052], [6.005, 3.987, 14.103], [2.003, 3.988, 14.104], [2.004, 7.99, 14.104], [6.004, 7.99, 14.104], [0.002, 7.991, 15.524], [2.003, 5.988, 15.487], [6.007, 1.986, 15.487], [2.004, 1.986, 15.487], [0.002, 3.988, 15.527], [6.004, 5.988, 15.487], [4.004, 7.99, 15.529], [4.004, 3.989, 15.527], [4.005, 5.989, 17.015], [4.005, 1.987, 17.015], [0.002, 5.99, 17.015], [0.003, 1.987, 17.015], [2.002, 7.99, 17.003], [2.004, 3.988, 17.003], [6.007, 7.99, 17.003], [6.006, 3.988, 17.003], [4.006, 7.99, 18.482], [4.005, 3.988, 18.485], [0.003, 7.99, 18.488], [0.004, 3.988, 18.483], [6.006, 5.989, 18.483], [6.006, 1.987, 18.484], [2.003, 5.988, 18.484], [2.004, 1.987, 18.483], [2.004, 3.988, 19.955], [2.005, 7.99, 19.955], [6.007, 3.988, 19.955], [6.006, 7.99, 19.954], [0.001, 5.988, 19.965], [0.002, 1.988, 19.964], [4.004, 5.99, 19.964], [4.004, 1.987, 19.964]]}}], "notes_on_the_results": {"notes": ["a negative interface energy may mean that the two crystals gain by reacting, or may come from where a free chemical potential was put in its range. The barrier is that of the arrangements found, and another search could give a different one", "the search could add or remove atoms at the chemical potentials given, as if from a reservoir, and the interface energy includes what that gained; had the two crystals been their only source, with pure elements left over or the alloy's proportions shifted, the same cells would give 0.49 J/m², or less if those elements reacted in turn", "along (001) this ordered alloy is a stack of pure planes, and the search tried only three of each face's four endings, so which parent compound's layer meets the contact, and a surplus of up to a plane, may come from that limit or from only a slight preference"]}, "run_times": ["structure search with the learned potential PET-MAD, 2 runs (140 to 175 atoms): 482 to 643 s each on 16 vCPUs (Intel Xeon).", "r²SCAN relaxation in our DFT code (140 atoms): 157 s on 16 vCPUs (AMD EPYC).", "r²SCAN single point in our DFT code (140 atoms): 1,156 s on 16 vCPUs (AMD EPYC)."]}